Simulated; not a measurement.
{"film": "amorphous In–Ga oxide (In:Ga = 2:1)", "defect": "one added H", "method": "Plane-wave PAW DFT in VASP 6.6.1, with the potentials In_d, Ga_d_GW, Zn, O and H, at 450 eV, in a periodic amorphous cell of about 72 metal atoms, made self-consistent at the one k-point (¼, ¼, ¼). Each run begins with a rough one in PBEsol, which in a charged cell gives a BRMIX warning, as it starts from neutral atoms. Every run is a single point at a structure that r²SCAN relaxed in our DFT code, in a cell that a learned potential had quenched. A defect's structure is a minimum from a search about one site. It needn't be the lowest there, nor its charge the stable one. The cell has one defect for about 100 O, and a uniform background cancels any charge. Its O are matched to the perfect film's by the least movement, which also names any vacant site, and a distance from the defect is from the nearest of that site and its H. r²SCAN and LAK are meta-GGAs, and HSE06 is a screened hybrid. A shift is a core electron's binding energy, as XPS sees it, less its element's mean in the perfect cell. An initial-state shift has no hole, and is that of the depth of r²SCAN's 1s level, for the metals too. A shift with the hole comes from the cost in total energy of taking an electron from one atom's O 1s, In 3d, Ga 2p or Zn 2p shell and out of the cell, while the valence electrons relax, without spin, and the atoms and the other core electrons are held. That cost less the 1s level's depth is set against its mean over eight O, or two atoms of that metal, drawn at random from the perfect cell, and the difference is added to the initial-state shift. A defect's cell is aligned with the perfect one on the levels of the half of the atoms that lie furthest from the defect. The atoms described are any hydroxyl's O, the nearest metal to any H on metal and, where electrons are trapped, the nearby metal or pair of metals whose spheres gain most s electrons in r²SCAN. Beside an H, those must also match the metals that hold the electrons in our DFT code. If that leaves no O or no metal, the most changed one is added, which is that within 4 Å whose 1s level the defect moves most, up or down. In, Ga and Zn count as bonded to O within 2.65, 2.35 and 2.5 Å, and to H within 2.45, 2.2 and 2.25, and H to O within 1.3.", "film's_making": "The film is modelled by 8 cubic, periodic and stoichiometric cells of 180 atoms, with no surface and no hydrogen of their own. A learned potential cooled each from a melt, at 10 K/ps from 1,900 to 700 K, at no pressure. r²SCAN relaxed the cells to zero pressure, though a cube keeps a shear stress of about 1 GPa, and aged them: it put a vacancy (neutral, and +2) or a proton at each O, or a hydride beside each metal atom, relaxed, undid that and relaxed again, and kept any form that was over 0.04 eV lower with no O–O or metal–metal bond. A wider search can still find lower ones. A sputtered or ALD film isn't made so, and its structure may differ.", "known_errors": "An initial-state shift can have the wrong sign beside a defect: in our first 450 or so defects, r²SCAN's hole added 0.4 to 1.0 eV at a hydroxyl, and took 0.3 to 1.0 eV from a metal with trapped electrons, 0.2 ± 0.1 from a hydride's metal and 0.1 ± 0.2 from an O beside a vacancy. Beside a charged defect that was alone, with no free carriers, the shifts would be roughly 0.2 eV higher for each positive charge and lower for each negative one, which can be 100% of them, and that isn't added. The few drawn atoms leave the zero of the shifts with a hole unsure by about 0.04 eV, or 8% of a shift of 0.5 eV. In five defects' cells, a cutoff of 600 eV or four k-points moved r²SCAN's shifts by at most 0.01 eV, or 2% of their mean size. Between gases, such shifts were within about 5% of those of PySCF with all electrons, though each metal had only two or three gases. No larger cell was tried, and no second code has repeated a film.", "lab_check": "Against hydroxyls' measured O 1s shifts in eight crystalline hydroxides and oxyhydroxides, r²SCAN's were 14% (0.16 eV) off on average, mostly too small, which passes our bar of 25%. LAK's and HSE06's were 12% off. In amorphous InGaZnO₄, ZnGa₂O₄ and ZnAl₂O₄, seven separations of O 1s from a metal's line, less the same in that metal's own oxide, were 92% (0.23 eV) off in r²SCAN, which misses that bar, though the sources themselves scatter by 0.1 to 0.3 eV. The shifts of metal–metal bonds in GaSe and InSe had the right sign and were 33% too small, but are too few for a test. No shift at a vacancy or a hydride was checked.", "series": "XPS shifts: added H atoms in amorphous In–Ga oxide (In:Ga = 2:1)", "cell": {"name": "cell 6, site 120", "atoms_with_no_defect": "In48 Ga24 O108", "side_Å": 13.28, "film's_density_g/cm³": 6.44}, "charge": "+1", "hydrogen_is": "a hydroxyl", "atoms_within_4_Å_of_the_defect_or_described_below,_by_their_numbers_in_this_cell,_xyz_in_Å": "H 180: 0.00 0.00 0.00; O 88: 0.36 0.68 0.63; O 141: -0.81 -1.39 -0.80; In 27: -0.20 -0.13 2.48; In 16: 2.30 1.02 -0.22; O 170: 1.48 0.12 -2.07; O 174: -1.97 1.67 -0.57; In 30: -2.67 -0.57 -0.40; O 165: -2.22 -0.85 1.71; In 35: -0.41 -0.79 -2.82; In 2: -0.55 3.00 0.13; O 171: 1.14 2.60 -1.26; O 177: 3.11 -0.74 0.48; O 120: 0.05 -2.21 2.41; In 42: -0.33 -3.42 -0.83; O 72: -2.52 -0.20 -2.64; O 175: 0.92 -2.62 -2.47; Ga 52: 1.23 1.88 -2.99; O 114: 1.66 0.30 3.36; O 173: -0.42 1.27 -3.64; O 160: -0.38 3.23 2.20", "atoms": [{"line": "O 1s of atom 88", "is": "a hydroxyl's O", "neighbours_(and_how_many_O_each_metal_has)": "In at 2.09 Å (5 O), In at 2.14 Å (6 O), In at 2.55 Å (6 O); H at 0.992 Å", "from_the_defect_Å": 0.99, "in_the_perfect_film": "In at 2.02 Å (5 O), In at 2.04 Å (5 O), In at 2.14 Å (6 O)", "moved_from_there_Å": 0.34, "initial-state_shift_in_r²SCAN_eV": 0.9, "of_which_the_change_from_the_perfect_film_eV": 1.54, "shift_with_the_hole_eV": {"r²SCAN": 1.57, "LAK": 1.69, "HSE06": 1.59}}, {"line": "In 3d of atom 2", "is": "the most changed metal within 4 Å", "neighbours": "O at 2.07, 2.09, 2.16, 2.23, 2.37 and 2.55 Å; nearest metal Ga at 3.20 Å", "from_the_defect_Å": 3.06, "in_the_perfect_film": "O at 2.09, 2.11, 2.14, 2.18, 2.28 and 2.53 Å; nearest metal Ga at 3.26 Å", "moved_from_there_Å": 0.2, "initial-state_shift_in_r²SCAN_eV": 0.39, "of_which_the_change_from_the_perfect_film_eV": 0.42, "shift_with_the_hole_eV": {"r²SCAN": 0.34, "LAK": 0.37, "HSE06": 0.35}}], "other_atoms_within_4_Å": {"columns": "the atom (and its neighbours), its distance from the defect in Å, its initial-state shift in r²SCAN, and the change in that from the perfect film, in eV", "rows": ["O 141 (In3) 1.80 0.01 0.35", "In 27 (5 O) 2.49 -0.08 0.31", "In 16 (6 O, was 5 O) 2.53 0.40 0.37", "O 170 (In3Ga) 2.55 -0.02 -0.05", "O 174 (In3Ga) 2.65 0.01 0.10", "In 30 (6 O) 2.76 0.04 0.13", "O 165 (In3Ga) 2.93 0.03 0.03", "In 35 (6 O) 2.96 0.47 0.12", "O 171 (In3Ga) 3.10 0.51 0.32", "O 177 (In2Ga) 3.23 0.39 0.04", "O 120 (In2Ga) 3.27 -0.01 0.06", "In 42 (5 O) 3.54 0.20 0.16", "O 72 (In4) 3.65 0.19 0.07", "O 175 (In3Ga) 3.72 0.06 0.11", "Ga 52 (5 O) 3.74 0.38 0.10", "O 114 (In3) 3.76 -0.12 0.16", "O 173 (In3Ga) 3.87 0.64 0.09", "O 160 (In2Ga) 3.93 -0.25 0.29"]}, "initial-state_shifts_in_r²SCAN_of_the_cell's_107_O_other_than_a_hydroxyl's": {"mean_change_from_the_perfect_film_of_the_12_within_4_Å_eV": 0.13, "greatest_eV": {"here": 0.78, "at_the_same_sites_in_the_perfect_film": 0.8}, "number_over_+0.8_eV": {"here": 0, "at_the_same_sites_in_the_perfect_film": 0}}, "rough_addition_to_the_shifts_beside_the_defect_if_it_were_alone,_with_no_background_or_free_carriers,_as_a_point_charge_in_the_film's_calculated_static_permittivity_eV": 0.17, "mean_seconds_for_one_hole_on_16_vCPUs,_with_the_last_two_starting_from_r²SCAN's_orbitals": {"the start in PBEsol": 257, "r²SCAN": 415, "LAK": 598, "HSE06": 2397}, "run_times": ["r²SCAN ground state, with core levels and field gradients, in VASP, 2 runs (180 to 181 atoms): 545 to 758 s each on 16 vCPUs (AMD EPYC, Intel Xeon).", "single points with a core hole in r²SCAN, then LAK, then HSE06, in VASP, 2 runs (181 atoms): 2,579 to 4,757 s each on 16 vCPUs (AMD EPYC).", "LAK ground state, with core levels and field gradients, in VASP (181 atoms): 1,063 s on 16 vCPUs (AMD EPYC).", "HSE06 ground state, with core levels and field gradients, in VASP (181 atoms): 3,407 s on 16 vCPUs (AMD EPYC)."]}